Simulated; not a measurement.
{"material": "amorphous Ge₄₈Se₂₇Te₂₅", "nominal_atomic_percent": {"Ge": 48.0, "Se": 27.0, "Te": 25.0}, "how_its_cells_were_made": "A learned potential (a NEP) cooled 6 melts of about 100 atoms (starting temperature 1200 K) at 0.7 K/ps, under 0.3 GPa, and another, PET-MAD, annealed them. VASP, in r²SCAN+rVV10 without spin, then relaxed each glass's atoms and volume at 0 K. The melts were cooled under a load, which was chosen to bring six trial glasses near their measured densities. So fast a quench leaves more disorder than a real glass has, and the composition may really crystallise or unmix.", "cell": "Number 3 of 6. One cell's values scatter about the glass's.", "atoms_in_the_cell": {"Ge": 48, "Se": 27, "Te": 25}, "structure": {"method": "A learned potential's quench, last relaxed in r²SCAN+rVV10 by our DFT code.", "cubic_cell_side_angstrom": 14.211, "positions_angstrom": {"Ge": [[7.8, 7.85, 5.66], [9.53, 6.56, 0.79], [4.93, 9.04, 1.63], [2.19, 10.41, 4.51], [4.05, 4.29, 3.69], [13.94, 7.53, 5.75], [9.12, 4.9, 13.11], [9.56, 7.72, 7.45], [2.15, 0.17, 0.61], [6.54, 4.98, 11.34], [8.85, 10.06, 12.06], [11.32, 1.35, 7.4], [8.1, 3.58, 8.17], [7.68, 1.81, 12.91], [5.06, 0.31, 8.93], [8.3, 13.93, 11.21], [6.21, 4.31, 6.72], [12.74, 3.6, 7.24], [13.13, 6.07, 9.82], [11.7, 8.62, 6.45], [13.89, 14.19, 11.79], [2.41, 8.09, 8.64], [0.73, 5.8, 13.42], [9.94, 5.34, 8.34], [9.84, 11.35, 7.93], [8.28, 0.73, 4.43], [6.66, 10.19, 5.27], [1.57, 0.26, 10.06], [0.42, 11.34, 1.12], [6.1, 8.1, 10.02], [12.17, 0.31, 5.13], [1.57, 7.73, 2.42], [12.91, 14.1, 2.71], [0.77, 2.15, 0.16], [5.49, 0.39, 2.02], [12.45, 8.17, 12.88], [1.64, 4.29, 0.95], [1.56, 1.06, 6.15], [8.27, 6.13, 3.91], [5.18, 11.97, 12.3], [10.08, 3.18, 2.09], [10.24, 12.8, 9.96], [9.02, 11.2, 5.56], [11.2, 13.35, 13.12], [5.17, 12.21, 2.75], [3.46, 11.04, 10.54], [0.25, 9.73, 13.19], [2.77, 3.44, 9.49]], "Se": [[7.4, 6.93, 1.78], [12.07, 14.16, 9.19], [4.52, 9.62, 8.81], [11.61, 11.48, 11.53], [9.98, 2.74, 12.64], [9.85, 13.01, 4.26], [11.55, 4.28, 9.91], [6.84, 2.92, 10.14], [0.16, 5.93, 7.77], [10.94, 4.94, 6.19], [10.23, 2.26, 4.3], [0.97, 5.84, 11.06], [12.65, 6.0, 13.89], [4.39, 0.75, 14.17], [8.53, 6.32, 11.2], [1.48, 12.93, 13.07], [1.27, 9.35, 6.72], [0.34, 2.4, 12.07], [6.44, 12.66, 10.15], [3.68, 11.2, 1.2], [8.6, 9.45, 8.84], [6.87, 10.42, 2.74], [0.8, 1.95, 8.49], [6.85, 4.3, 13.64], [3.68, 1.32, 10.83], [10.48, 9.53, 4.55], [3.53, 8.28, 3.75]], "Te": [[2.92, 12.74, 8.52], [4.31, 1.53, 4.0], [4.12, 4.76, 1.0], [6.81, 3.87, 4.14], [4.32, 6.11, 10.85], [12.35, 10.76, 7.72], [11.97, 12.06, 1.22], [12.51, 1.9, 1.05], [13.79, 9.28, 2.93], [6.13, 9.4, 12.53], [0.68, 5.34, 3.13], [4.38, 12.17, 5.22], [13.85, 2.58, 4.88], [2.18, 7.98, 14.01], [8.48, 12.39, 13.46], [11.82, 8.21, 10.32], [0.07, 12.99, 5.99], [10.81, 5.81, 2.96], [3.93, 3.09, 7.04], [1.32, 13.53, 3.04], [8.65, 1.05, 7.55], [10.31, 8.97, 0.08], [7.95, 1.08, 1.51], [1.02, 9.93, 10.53], [5.71, 6.83, 6.96]]}}, "density": {"method": "The volume that VASP's r²SCAN+rVV10 gave after the learned potential's quench.", "known_error": "It was about 4% under the measured density in 32 chalcogenide glasses and films.", "g_per_cm3": 5.1}, "thermal_conductivity": {"method": "Calculated by the harmonic theory of Allen and Feldman, in r²SCAN+rVV10 without spin, by our plane-wave PAW DFT code. That relaxed the cell's atoms again at its volume, to 0.003 eV/Å, and found its force constants by perturbation theory, at 300 eV and Γ. They were interpolated to 4×4×4 wavevectors. The long-ranged forces of the Born charges are left out in this cell, and the levels there are smeared by 0.05 eV. A mode's diffusivity sums its couplings to the others by the heat flux, and we gave that sum's delta function a Gaussian's standard deviation of 0.37 meV, which is four spacings of the lower half of the modes. The modes have Bose–Einstein statistics, and the structure is frozen at every temperature. Anharmonicity, the long free paths of sound waves, any electrons' heat and a film's interfaces are left out.", "known_error": "It usually reads low, and it failed its check on changes. For about 35 chalcogenide glasses and films at room temperature, it gave a median of about 0.75 of the measured value, and 0.6 to 1.15 for eight in ten. Most bulk selenides read about 0.7, as did Ge₂Sb₂Te₅, the best-measured film, while one laboratory's films and two Te-rich glasses mostly read high. It followed the changes among bulk Ge–Ga–Se glasses, but among like tellurides it did worse than assuming none. Other temperatures are unchecked, and many such glasses soften or crystallise below 600 K.", "at_300_k_w_per_m_k": 0.182, "along_x_y_and_z_at_300_k_w_per_m_k": [0.169, 0.194, 0.182], "by_temperature_w_per_m_k": {"100 K": 0.166, "150 K": 0.175, "200 K": 0.179, "250 K": 0.18, "300 K": 0.182, "400 K": 0.183, "500 K": 0.183, "600 K": 0.183}, "notes_on_the_results": {"cautions": ["Its response to a field was very uneven, or off by over 10% by the program's estimate, so it was run again without the field."]}}, "run_times": ["r²SCAN+rVV10 relaxation, perturbation theory with a field and Allen–Feldman sums in our DFT code (100 atoms): 827 s on 16 vCPUs (AMD EPYC).", "r²SCAN+rVV10 relaxation, perturbation theory and Allen–Feldman sums in our DFT code (100 atoms): 867 s on 16 vCPUs (AMD EPYC)."]}